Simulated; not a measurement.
{"step": "Rh(CH2CHCHCH2)(Cp)* + H* → Rh(CH2CHCHCH2)* + CpH*", "covered_by": "H*, 20 in the cell, or 12.7 a nm²", "abbreviations": {"CpH": "cyclopentadiene, C5H6", "Cp": "cyclopentadienyl, C5H5"}, "face": "Rh(111)", "about": "Part of a network of reactions for the thermal atomic layer deposition of Rh on itself. The slab was cut from the crystal at rev-vdW-DF2's lattice (a = 3.811 Å), and is 6.6 Å thick, with its lowest 50% of atoms held. In rev-vdW-DF2's tests of this slab with Cl, CO and an adatom, a finer k-mesh than the energies' moved an energy of adsorption by up to 0.01 eV (0.6%), a wider cell (where the site was the same) by 0.04 eV (2.1%), and more held layers by 0.06 eV (3.0%), where the percentages are of those energies' mean size. The clean slab has no moment in rev-vdW-DF2, but r²SCAN+rVV10 has a magnetic state that is 3 meV an atom lower, which isn't used.", "method": "Plane-wave PAW DFT in our DFT code. rev-vdW-DF2 made the structures and vibrations, from starts that learned potentials proposed, and r²SCAN+rVV10, optB88-vdW and RPBE are single points on those structures. optB88-vdW is close kin to rev-vdW-DF2, so their agreement shows little. RPBE has no dispersion, so it binds large fragments too weakly, to the slab and to each other. A star marks what is adsorbed. Energies are electronic, with no zero-point energy unless they say so. PET-MAD ran with D3 dispersion. The slab is Rh100, with its lowest 50 atoms held, in a cell of 1.57 nm² by 25 Å, with a dipole correction. Its k-mesh is 2×2 shifted for structures and 3×3 for energies, which are extrapolated from a Gaussian smearing of 0.2 eV. Each energy had a search for lower electronic states. rev-vdW-DF2's also tested for a magnet, and the other methods have spin only where it found one. In a bond or a structure the slab's atoms are marked (s) and the layer's (l), and z is from the slab's highest atom under the layer alone. Atoms count as bonded within 1.22 times the sum of their covalent radii plus 0.1 Å, and hollows of different stacking aren't told apart. Wavenumbers are with the slab held still, so by the reduced mass the stretch of a bond to one of its atoms is too low, by up to about half where that atom is much the lighter. The layer is held still too, so the stretch of a heavy atom's bond to one of its light atoms can be several times too low. The layer's copies are spectators, and whatever the equation names is added to them. Every structure has that same count, which stay whole on the slab but are arranged anew, and its energy is taken against the layer alone, as its own search arranged it, which needn't be the lowest way. What is added can squeeze the spectators into the rest of a small cell, which can cost more than on a wide face at this coverage. Only a metal atom that is added, bare or in a complex, may bond to spectators, and not if one of its ligands is their like. Any other bond to one counts as another species, and so as another step. Whether such a layer would form, or last at a process's temperature, isn't tested here. Each reactant and product is at its lowest found, in a cell of its own with the whole layer. But Rh(CH2CHCHCH2)(Cp)* was sought by landing the free molecule, so a lower form may lie behind a barrier. A path may pass through such a form, and the values still count from the given one.", "the_layer_alone_in_rev-vdW-DF2": {"copies_by_their_bonds": {"H to 3 Rh": 20}}, "search": "The learned potential PET-MAD began 32 scans, tried tops in 80 further arrangements of the spectators, and refined the lowest. DFT tried 3 of its lowest paths, and a lower one may exist. Moves between sites, of the spectators too, are taken to be faster than the step.", "known_errors": ["Against 15 barriers of small molecules on Ru, Rh, Ir and NiAl, derived from measurements (three are those of functionals that match molecular beams, one of them RPBE), the mean absolute error was 0.41 eV (46% of the mean size) in rev-vdW-DF2, 0.50 (55%) in r²SCAN+rVV10, 0.35 (39%) in optB88-vdW and 0.16 (18%) in RPBE. On average rev-vdW-DF2 put the 7 from the gas 0.56 eV (77%) too low, the 5 splittings on the surface 0.29 eV (31%) too low and the 3 recombinations 0.28 eV (22%) too high. In rev-vdW-DF2, 29 differences between them of over 0.2 eV (0.87 on average) were 58% off, and 86% had the right sign. So rev-vdW-DF2 missed our pass mark (0.2 eV and 25%, with differences under 50% off and 85% right in sign). RPBE met it. Trends between faces are barely tested. No measured case had a halogen, a precursor or a large ligand, or was on Mo or a silicide.", "In all 26 whole reactions that were checked against tabulated enthalpies (of metal halides, carbonyls and RuO₄), all four methods put the way from the gaseous precursor to the film too far uphill, by a mean 1.6 to 1.9 eV a molecule (47% to 57% of the mean size). Their spread doesn't show this error, and how it's shared among the steps is unknown.", "That check is of clean faces. Among spectators only two values were checked, water's binding among O on Ru and CO's barrier to burning among O on Rh (with 0.44 of a layer, against the measured 0.5), and the mean absolute error was 0.18 eV (20% of the mean size) in rev-vdW-DF2, 0.33 (37%) in r²SCAN+rVV10, 0.18 (21%) in optB88-vdW and 0.27 (30%) in RPBE. These are too few for a pass.", "A lower arrangement may exist. A fragment that is no step's reactant has seldom had such a start.", "Of 161 random states and tops on covered faces, a search twice as long from another seed found one lower by over 0.1 eV for 29 (18%), by 1.12 eV at most, and only a higher one for 25. It found one for 1 of the 2 that had none.", "In 14 random cases with no spin in the narrower cells, VASP's r²SCAN+rVV10 gave the saddles' heights over their two ends within 0.008 eV of this program's on average (1.0% of their mean size), and 0.04 eV at worst."], "outcome": "The top is a saddle that was converged on DFT's forces, with a negative curvature along its mode. DFT relaxations from its two sides gave the structures before and after it. Those could stop at 0.05 eV/Å, so either may be a shelf and no true minimum.", "top_above_the_reactants_eV": {"covered": {"rev-vdW-DF2": 0.75, "r²SCAN+rVV10": 0.8, "optB88-vdW": 0.74, "RPBE": 0.69, "range": "0.11 eV, 15% of their mean size (0.06 eV without RPBE)"}, "clean": {"r²SCAN+rVV10": 1.68, "optB88-vdW": 1.42, "RPBE": 1.46}}, "rise_of_the_top_from_the_clean_face_eV": {"r²SCAN+rVV10": 0.14, "optB88-vdW": 0.23, "RPBE": 0.31, "signs": "agree"}, "rates": {"about": "By transition-state theory, at kT/h over the highest in free energy of the top and the two sides, with no tunnelling, diffusion or count of equivalent paths. Where two fragments meet, a constant is per site, and is to be multiplied by both coverages. The adsorbate's atoms vibrate harmonically on a rigid slab, with imaginary modes and those under 50 cm⁻¹ raised to that, which understates the entropy of what is loosely bound. They leave out the layer's own vibrations and the entropy of its arrangements. The products apart have no energy here, so no rise to them is counted.", "°C": [200, 300, 400], "forward": {"rev-vdW-DF2_zero_point_change_to_the_top_eV": -0.02, "rev-vdW-DF2_prefactor_over_the_top_at_300_°C_per_s": "1.3e+13", "log10_rate_constant_per_s": {"rev-vdW-DF2": [5.4, 6.8, 7.7], "r²SCAN+rVV10": [4.8, 6.3, 7.3], "optB88-vdW": [5.4, 6.8, 7.8], "RPBE": [6.0, 7.3, 8.2], "range": [1.2, 1.0, 0.9], "range_without_RPBE": [0.6, 0.5, 0.5]}}}, "in_rev-vdW-DF2": {"apart": {"Rh(CH2CHCHCH2)(Cp)*": "Rh to 3 Rh; C to 1 Rh (×4)", "H*": "H to 3 Rh"}, "along_the_path": {"before": {"eV_against_the_top_on_the_structures_mesh": -0.34, "parting_Rh1–C14_Å": 2.22, "forming_C14–H22_Å": 2.56, "bonded": "Rh to 3 Rh; C to 1 Rh (×4); H to 1 Rh"}, "top": {"eV_against_the_top_on_the_structures_mesh": 0.0, "parting_Rh1–C14_Å": 2.4, "forming_C14–H22_Å": 1.6, "bonded": "Rh to 3 Rh; C to 1 Rh (×4); H to 1 Rh"}, "after": {"eV_against_the_top_on_the_structures_mesh": -0.67, "parting_Rh1–C14_Å": 3.09, "forming_C14–H22_Å": 1.12, "bonded": "Rh to 3 Rh; C to 1 Rh (×4)"}}, "at_the_top": {"bonds_to_the_slab_Å": {"Rh1–Rh(s)": [2.6, 2.67, 2.79], "C12–Rh(s)": [2.13], "C16–Rh(s)": [2.21], "C18–Rh(s)": [2.27], "C20–Rh(s)": [2.15], "H22–Rh(s)": [1.78]}, "own_bonds_Å": {"Rh1–C2": 2.19, "Rh1–C5": 2.16, "C2–C5": 1.42, "Rh1–C7": 2.15, "C5–C7": 1.44, "Rh1–C9": 2.23, "C7–C9": 1.41, "Rh1–C14": 2.4, "C12–C14": 1.49, "C14–C16": 1.5, "C16–C18": 1.43, "C12–C20": 1.49, "C18–C20": 1.46, "Rh1–H22": 1.7}, "bader_charge_e": 0.18, "bader_charges_e": {"Rh1": 0.36, "C2": -0.09, "C5": -0.07, "C7": -0.06, "C9": -0.09, "C12": -0.08, "C14": -0.08, "C16": -0.07, "C18": -0.08, "C20": -0.08}, "work_function_eV": {"the_layer_alone": 5.44, "with_it": 4.38}, "wavenumbers_cm-1": "567i 52 72 97 103 120 125 148 174 220 273 288 297 329 357 382 420 456 543 571 605 710 726 736 747 774 808 832 874 886 889 905 911 919 926 940 945 952 984 1013 1037 1044 1047 1176 1185 1219 1223 1241 1320 1343 1369 1413 1467 1478 1551 2973 3020 3030 3035 3049 3065 3074 3079 3091 3107 3117", "to_the_nearest_spectators_Å": ["H22–H(l) 2.02", "C16–H(l) 2.39", "H13–H(l) 2.58"], "structure_Å": "Rh1 0.00 0.00 2.17; C2 -1.47 0.37 3.74; H3 -2.42 0.84 3.46; H4 -0.91 0.87 4.53; C5 -1.33 -1.02 3.52; H6 -2.15 -1.61 3.10; C7 -0.02 -1.62 3.59; H8 0.10 -2.63 3.20; C9 1.10 -0.84 3.92; H10 2.10 -1.27 3.75; H11 1.05 -0.05 4.67; C12 0.17 3.25 2.10; H13 -0.84 3.37 2.50; C14 1.00 2.13 2.64; H15 0.82 1.88 3.70; C16 2.41 2.57 2.39; H17 3.25 2.02 2.83; C18 2.42 3.98 2.19; H19 3.26 4.63 2.46; C20 1.05 4.46 2.05; H21 0.72 5.37 2.57; H22 1.36 0.90 1.70; Rh(s) 0.07 -1.76 0.00; Rh(s) -1.24 0.57 -0.05; Rh(s) 1.40 0.54 -0.04; Rh(s) 0.05 2.88 0.01; Rh(s) 2.74 2.87 0.23; Rh(s) 1.38 5.15 0.04; H(l) 2.83 -0.25 0.92; H(l) 4.23 2.04 0.94; H(l) -2.60 4.42 0.94"}}, "notes": ["Some of the clean face's values are from a cell of another width."], "doubts": ["Some of these results are doubtful; see the notes after them."], "notes_on_the_results": {"doubts": ["Rh(CH2CHCHCH2)(Cp)* has a ring that lies on the surface, and holds its Rh by only one carbon, so it's well on the way to splitting.", "In rev-vdW-DF2 1 of 6 starts of Rh(CH2CHCHCH2)(Cp)* didn't stay as they were. The lowest of those became Rh(CH2CHCHCH2)* + (Cp)*, 0.46 eV above the given state, which may be short-lived.", "Rh(CH2CHCHCH2)(Cp)* on the clean face has a ring that lies on the slab, and holds its Rh by only one carbon, so it's well on the way to splitting.", "In rev-vdW-DF2 2 of 5 starts of Rh(CH2CHCHCH2)(Cp)* on the clean face didn't stay as they were. The lowest of those became Rh(CH2CHCHCH2)* + (Cp)*, 0.44 eV below the given state, which may be short-lived.", "On the clean face, past the top the new bond has formed, but the products are still joined. DFT didn't follow the rest of the way, so the barrier may be too low."]}, "run_times": ["a search for a fragment's layers with the learned potential PET-MAD (137 atoms): 1,607 s on 16 vCPUs (AMD EPYC).", "anneals by molecular dynamics, and relaxations with a learned potential, and not DFT (120 atoms): 125 s on one shared H100.", "relaxations with a learned potential, and not DFT (120 atoms): 1 s on one shared H100.", "rev-vdW-DF2 relaxation of a slab in our DFT code, 4 runs (120 atoms): 61 to 103 s each on 16 vCPUs (AMD EPYC).", "rev-vdW-DF2 single point on a slab in our DFT code, with a search for lower electronic states, 4 runs (120 to 142 atoms): 41 to 1,364 s each on 16 vCPUs (AMD EPYC, Intel Xeon).", "a search for a fragment's poses with the learned potential PET-MAD (121 atoms): 1,165 s on 16 vCPUs (AMD EPYC).", "a search for a step's saddles with the learned potential PET-MAD, 2 runs (122 to 142 atoms): 3,106 to 6,148 s each on 16 vCPUs (AMD EPYC, Intel Xeon).", "a search for a fragment's poses among spectators with the learned potential PET-MAD (141 atoms): 1,636 s on 16 vCPUs (Intel Xeon).", "rev-vdW-DF2 search for a saddle and its ends in our DFT code, with the learned potential PET-MAD choosing the steps (142 atoms): 1,938 s on 16 vCPUs (AMD EPYC).", "r²SCAN+rVV10 single point on a slab in our DFT code, with a search for lower electronic states, 2 runs (120 to 142 atoms): 307 to 1,428 s each on 16 vCPUs (AMD EPYC, Intel Xeon).", "optB88-vdW single point on a slab in our DFT code, with a search for lower electronic states, 2 runs (120 to 142 atoms): 83 to 121 s each on 16 vCPUs (AMD EPYC).", "RPBE single point on a slab in our DFT code, with a search for lower electronic states, 2 runs (120 to 142 atoms): 66 to 89 s each on 16 vCPUs (AMD EPYC).", "rev-vdW-DF2 force constants of an adsorbate by finite differences in our DFT code, 4 runs (142 atoms): 1,152 to 1,674 s each on 16 vCPUs (AMD EPYC, Intel Xeon)."]}